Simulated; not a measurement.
{"formula": "Sr2NiTeO6", "space_group": "C2/m", "property": "surface energy and band edges", "of": {"face": "(0 0 1)", "termination": "half a plane of Ni, with O at 0.93 Å beneath it as cut"}, "method": {"name": "r²SCAN+U (U = 2.4 eV on Ni) on a slab", "program": "dft", "known_error": "Magnets with a gap are untested, and on ten faces of other crystals ionisation energies were on average 0.8 eV too low in r²SCAN and 0.4 eV off in HSE06, and up to 1.7 and 1.1 too low. No slab in those tests had a U."}, "notes": ["The slab was started in the crystal's magnetic order, and no other was tried at the face.", "The band edges are the crystal's own, and leave out the face's states in the gap.", "The moments are sizes, for each element's outermost atoms, however deep those lie. Each is within a sphere whose radius is about 0.4 of its atom's shortest bond, so a change in that bond at the face changes the value by that alone.", "The cut leaves half of one plane on each side, and a face that ends in a whole plane can have very different values.", "The cut breaks 22.2 Sr–O (2.52 to 2.99 Å) and 11.1 Ni–O (2.07 to 2.08 Å) bonds per nm², for the two new faces together.", "With a U, the d or f electrons at a face may have several states, and no other was sought.", "The slab is bare and stoichiometric. A learned potential (PET-OMat) chose its cut and starting positions, from which r²SCAN+U relaxed it, with its middle held. A reconstruction may have been missed.", "The values leave out spin–orbit coupling.", "The remaining notes are on the crystal's structure and ground state.", "In our tests on oxides of divalent Mn or Ni, the gap in r²SCAN with a U was mostly too narrow, by up to 1.8 eV.", "r²SCAN+U can choose the wrong magnetic order, or give one to a crystal that really has none."], "structure": {"cell": {"a": 9.681, "b": 5.584, "c": 5.649, "beta": 125.54}, "sites": [["Sr", "4i", 0.2503, 0, 0.7475], ["Ni", "2a", 0, 0, 0], ["Te", "2d", 0, 0.5, 0.5], ["O", "4i", 0.2595, 0, 0.2026], ["O", "8j", 0.0302, 0.2581, 0.2915]], "relaxed_in": "r²SCAN+U (U = 2.4 eV on Ni)", "starting_structure": "a calculated one from the Materials Project", "slab": {"atoms": 100, "thickness_A": 23.0, "surface_cell": {"a": 5.59, "b": 9.67, "gamma": 90.0}}}, "values": {"surface_energy_J_per_m2": 1.21, "ionisation_energy_eV": 5.24, "electron_affinity_eV": 2.28, "gap_at_face_eV": 2.58, "filled_surface_states_above_valence_top_eV": 0.12, "empty_surface_states_below_conduction_bottom_eV": 0.26, "tensile_surface_stress_averaged_over_directions_N_per_m": -1.1, "outer_atoms_move_out_from_slab_middle_A": {"Ni": -0.57}, "moment_within_spheres_of_topmost_atoms_μB": {"Ni": 1.52}, "their_moment_within_spheres_in_the_crystal_μB": {"Ni": 1.71}}, "ground_state": {"method": "r²SCAN+U", "program": "dft", "energy_above_hull_meV_per_atom": 0, "magnetic_order": "antiferromagnetic"}, "notes_on_the_results": {"notes": ["A calculation of the band edges in HSE06 failed."]}, "run_times": {"this_property": ["The learned potential PET-OMat, first guess at the structure, which DFT may not use (20 atoms): 7 s on 4 vCPUs (Intel Xeon).", "The learned potential PET-OMat, screening and relaxations of candidate slabs, 4 runs: from 2.2 min (at most 96 atoms, 1 face) to 11 min (at most 200 atoms, 3 faces) on 16 vCPUs, summing to 20 min.", "r²SCAN+U relaxation in a fixed cell, 6 runs (6 k-points, spin-polarised, cell with vacuum): from 87 s (60 atoms, 5 steps) to 4.4 min (100 atoms, 7 steps) on 16 vCPUs (AMD EPYC), summing to 17 min.", "r²SCAN+U single point, 12 runs (spin-polarised): from 12 s (20 atoms, 72 k-points) to 3.8 min (100 atoms, 12 k-points, cell with vacuum) on 16 vCPUs (AMD EPYC), summing to 19 min.", "r²SCAN+U single point with band energies, 4 runs (spin-polarised): from 8 s (20 atoms, 36 k-points, bands at 1 k-point) to 7.8 min (100 atoms, 12 k-points, bands at 22 k-points, cell with vacuum) on 16 vCPUs (AMD EPYC), summing to 23 min.", "HSE06 single point with band energies (20 atoms, 36 k-points, bands at 4 k-points, spin-polarised): 88 s on 16 vCPUs (AMD EPYC).", "HSE06 single point, unfinished, 3 runs (60 atoms, 6 k-points, spin-polarised, cell with vacuum): 5.0 h each on 16 vCPUs (AMD EPYC), summing to 15 h.", "Together these used 261 vCPU-hours.", "These runs were for 3 cuts of its faces together."]}}